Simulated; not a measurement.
{"formula": "Ca2Ir2InAl3", "space_group": "Cm", "property": "orbital make-up of the electronic states", "method": {"name": "r²SCAN, with Löwdin's projections of the states", "program": "our DFT code", "known_error": "In our tests on 61 crystals, our DFT code and VASP agreed within 0.05 eV on a centre and 1 point on a share nine times in ten, but another choice of orbitals often changes a share by 10 to 60% of itself, and typically moves a centre by 0.1 eV, or by 0.3 for an early metal's d and 0.7 for a metal's p."}, "notes": ["Our DFT code projects the states on free atoms' orbitals, made orthogonal by Löwdin's method, and our own script averages over energy, so counts and shares are approximate.", "A shell's centre is the mean energy of the middle 80% of its filled states, over all its element's atoms, and its marks are the means around their 10% and 90% points. Its count includes its share of the bonds, so a formally empty shell has one too.", "Energies are from the Fermi level, and states are counted down to −12 eV, or −17 for In 5s, In 5p and Al 3p. A shell may have gaps between its marks, so its centre is a mean and needn't be a level. Weight in a distant band can pull a mark far out, and the centre too.", "Densities of states are of both spins, and are converged to about 5%, except beside narrow peaks and in dips. Those at the Fermi level are averaged over about 0.1 eV, so beside a steep edge they take in its tail.", "The rest of the states lies in shells that aren't named, such as most elements' outer s, or in no orbital, as between the atoms. Most metals' empty p shells aren't projected on, so their neighbours' counts and shares take in part of that weight.", "The empty d shell of Ca is projected on for the shares, and not for the counts.", "The d shell of Ca is wide enough to take in part of the neighbours' states, so its weight at the Fermi level can be too high.", "These states are calculated without spin–orbit coupling, which would split In 5p and Ir 5d."], "structure": {"cell": {"a": 10.646, "b": 4.207, "c": 7.351, "beta": 90.2}, "sites": [["Ca", "2a", 0, 0, 0], ["Ca", "2a", 0.117, 0, 0.4883], ["Ir", "2a", 0.2693, 0, 0.9893], ["Ir", "2a", 0.8347, 0, 0.4733], ["In", "2a", 0.416, 0, 0.6865], ["Al", "2a", 0.3754, 0, 0.2943], ["Al", "2a", 0.7275, 0, 0.1712], ["Al", "2a", 0.7274, 0, 0.7932]], "relaxed_in": "r²SCAN", "starting_structure": "a calculated one from the Open Quantum Materials Database"}, "values": {"filled_shells": {"Ir 5d": {"electrons_per_atom": 8.4, "centre_eV": -2.67, "lower_mark_eV": -4.4, "upper_mark_eV": -1.3}, "In 5s": {"electrons_per_atom": 1.2, "centre_eV": -5.76, "lower_mark_eV": -8.4, "upper_mark_eV": -1.6}, "In 5p": {"electrons_per_atom": 2.4, "centre_eV": -2.79, "lower_mark_eV": -6.3, "upper_mark_eV": -0.4}, "Al 3p": {"electrons_per_atom": 2.3, "centre_eV": -3.04, "lower_mark_eV": -6.6, "upper_mark_eV": -0.4}}, "states_at_the_fermi_level_per_eV_per_atom": 0.47, "mean_states_per_eV_per_atom_in_ranges_from_the_fermi_level": {"−1.5 to 0 eV": 0.51, "−0.3 to 0 eV": 0.47, "0 to 0.3 eV": 0.47, "0 to 1.5 eV": 0.39}, "shares_at_the_fermi_level_percent": {"Al 3p": 35, "Ir 5d": 21, "Ca 3d": 17, "In 5p": 13, "In 5s": 1, "the rest": 13}, "states_at_the_fermi_level_per_eV_per_atom_of_its_element": {"Ca 3d": 0.31, "Ir 5d": 0.39, "In 5s": 0.051, "In 5p": 0.47, "Al 3p": 0.44}}, "ground_state": {"method": "r²SCAN", "program": "our DFT code", "energy_above_hull_meV_per_atom": 101, "magnetic_order": "none"}, "notes_on_the_results": {"notes": ["Within 1.5 eV of the Fermi level the density of states, per eV and atom and averaged over about 0.1 eV, is highest (0.58) at −0.45 eV. Within 1.5 eV of the Fermi level it is lowest (0.25) at the upper end of that range."]}, "run_times": {"this_property": ["Our DFT code, r²SCAN single point with density of states, 2 runs (8 atoms, 405 k-points, 2,601-point k-mesh for the density of states): 69 to 76 s each on 16 vCPUs (Intel Xeon).", "Of these, the runs added for the analysis of the shells (methods run: r²SCAN) used 18 vCPU-minutes.", "Of these, the runs added for the analysis of the Fermi level (methods run: r²SCAN) used 20 vCPU-minutes.", "A calculation may also rest on runs that weren't added for it."]}}